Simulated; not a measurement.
{"formula": "Zr2Co2Ir2ZnIn", "space_group": "P-4m2", "property": "plasma frequency and Fermi velocity", "method": {"name": "r²SCAN", "program": "The DFT code and BoltzTraP2 26.3.1", "known_error": "In our tests on 28 metals, its plasma frequencies missed the measured ones by 13% in the median and were mostly too high, most of all in the magnets Fe and FeSn, at 1.7 and 2.6 times the measured."}, "notes": ["BoltzTraP2 interpolated the bands from 288 irreducible k-points. The sums over the Fermi surface are at 300 K, without spin–orbit coupling. The plasma frequency is Drude's, unscreened. All electrons are taken to have one mean free path λ, which isn't calculated. Correlations that make electrons heavier are left out.", "These are the figures of the magnetic order that is given, and can change much with that order.", "The remaining notes are on the crystal's structure and ground state.", "r²SCAN puts the magnetic metals Cr, Fe and Co too low in energy beside many of their compounds, so one that has been made can seem unstable, most of all where that element is among its competing phases.", "r²SCAN can give a metal moments that are too large, or that the real one lacks, and can choose the wrong order."], "structure": {"cell": {"a": 4.477, "c": 6.299}, "sites": [["Zr", "1a", 0, 0, 0], ["Zr", "1c", 0.5, 0.5, 0.5], ["Co", "2g", 0, 0.5, 0.2403], ["Ir", "2g", 0, 0.5, 0.7573], ["Zn", "1b", 0.5, 0.5, 0], ["In", "1d", 0, 0, 0.5]], "relaxed_in": "r²SCAN", "starting_structure": "a calculated one from the Open Quantum Materials Database"}, "values": {"plasma_frequency_eV": 3.75, "rms_fermi_velocity_1e5_m_per_s": 5.62, "resistivity_times_mean_free_path_1e-16_ohm_m2": 20.4, "lowest_plasma_frequency_eV": 3.48, "highest_plasma_frequency_eV": 3.87, "resistivity_times_mean_free_path_along_best_axis_1e-16_ohm_m2": 20.0, "resistivity_times_mean_free_path_along_worst_axis_1e-16_ohm_m2": 21.5}, "ground_state": {"method": "r²SCAN", "program": "dft", "energy_above_hull_meV_per_atom": 65, "magnetic_order": "antiferromagnetic"}, "notes_on_the_results": {"notes": ["The plasma frequency is 3.87 eV in the ab plane and 3.48 along c, with a root mean square of 3.75. On their own k-mesh, these sums have 0.27 states per eV and atom at the Fermi level.", "The resistivity times λ is 20.0 × 10⁻¹⁶ Ω m² in the ab plane and 21.5 along c, with a harmonic mean of 20.4."]}, "run_times": {"this_property": ["r²SCAN single point with band energies, 3 runs (8 atoms, 800 k-points, spin-polarised): from 21 s (bands at 123 k-points) to 41 s (bands at 320 k-points) on 16 vCPUs (AMD EPYC), summing to 96 s.", "BoltzTraP2, band interpolation and Boltzmann transport, 2 runs (8 atoms, 10 bands): 8 s (123 irreducible k-points) and 8 s (288 irreducible k-points) on 4 vCPUs (AMD EPYC).", "Together these used 27 vCPU-minutes."]}}